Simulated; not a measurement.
{"formula": "MnV2Br6", "space_group": "C2/m", "property": "magnetic ground state among collinear orders", "method": {"name": "r²SCAN+U+rVV10 (U = 1.7 eV on Mn and 1 eV on V)", "program": "dft", "known_error": "On oxides and halides with a U in our tests, it told rightly whether a magnet has a net moment or is an antiferromagnet in 158 of 184, missed measured ordered moments by 0.3 μB on average, and gave an order to 10 of 11 that really have none. Its competing phases and elements may have used any of our builds. Put on one zero, their energies agreed within 0.13 meV per atom in nine of ten, but about one magnetic run in fifty ended in another state."}, "notes": ["The moments are spins alone, and a site's is that within a sphere whose radius is about 0.4 of its atom's shortest bond.", "A label such as Br1 counts that element's sites, in the structure's order.", "In our tests on five chlorides and bromides, the gap in r²SCAN with a U was up to 1.5 eV too narrow."], "caution": "Some of these results are doubtful; see the notes after them.", "values": {"magnetic_order": "antiferromagnetic", "kind_of_order_is_decided_in_this_method": true, "net_moment_μB_per_formula_unit": 0.0, "site_moments_μB": {"Mn": [4.54, -4.54], "V": [2.58, -2.58], "Br1": [0.03, -0.03], "Br3": [0.05, -0.05]}, "list_of_orders": [{"order": "the ground state's order (spins opposed in half of the V–V pairs at 3.83 Å, all at 6.19 Å and all of the Mn–V pairs at 6.19 Å)", "energy_meV_per_magnetic_atom": -7.0}, {"order": "spins opposed in half of the V–V pairs at 3.83 Å, none at 6.19 Å and none of the Mn–V pairs at 6.19 Å", "energy_meV_per_magnetic_atom": -7.0}, {"order": "spins opposed in 3/4 of the V–V pairs at 3.83 Å, all at 6.19 Å and all of the Mn–V pairs at 6.19 Å", "energy_meV_per_magnetic_atom": -6.2}, {"order": "Mn opposed to V (spins opposed in none of the V–V pairs at 3.83 Å, none at 6.19 Å and all of the Mn–V pairs at 6.19 Å)", "energy_meV_per_magnetic_atom": -3.9}, {"order": "parallel spins", "energy_meV_per_magnetic_atom": 0}]}, "structure": {"cell": {"a": 14.03, "b": 3.826, "c": 9.072, "beta": 105.92}, "sites": [["Mn", "2a", 0, 0, 0], ["V", "4i", 0.3322, 0, 0.6649], ["Br", "4i", 0.0328, 0, 0.3064], ["Br", "4i", 0.3025, 0, 0.364], ["Br", "4i", 0.3614, 0, 0.9665]], "relaxed_in": "r²SCAN+U+rVV10 (U = 1.7 eV on Mn and 1 eV on V)", "starting_structure": "a calculated one from the Alexandria database"}, "ground_state": {"method": "r²SCAN+U+rVV10", "program": "dft", "energy_above_hull_meV_per_atom": 0}, "notes_on_the_results": {"notes": ["By their coarse meshes of k-points, the list's energies can be several meV off.", "Spins are opposed in all of the V–V pairs at 3.76 Å and in all of the Mn–V pairs at 3.81 Å. The spins form alternating (001) layers, 2.9 Å apart.", "This is the lowest state found from 18 collinear starts. The list's distances and energies, per Mn or V atom, are from rougher runs with fewer k-points, on the structure relaxed from parallel spins. With the two compared states relaxed and with the full k-points, this state lies 10.0 meV per Mn or V atom below parallel spins. The list leaves out further states, from −6.2 up."]}}